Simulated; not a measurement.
{"formula": "LaIr3Ga2", "space_group": "P6/mmm", "property": "plasma frequency and Fermi velocity", "method": {"name": "r²SCAN", "program": "The DFT code and BoltzTraP2 26.3.1", "known_error": "In our tests on 28 metals, its plasma frequencies missed the measured ones by 13% in the median and were mostly too high, most of all in the magnets Fe and FeSn, at 1.7 and 2.6 times the measured."}, "notes": ["BoltzTraP2 interpolated the bands from 390 irreducible k-points. The sums over the Fermi surface are at 300 K, without spin–orbit coupling. The plasma frequency is Drude's, unscreened. All electrons are taken to have one mean free path λ, which isn't calculated. Correlations that make electrons heavier are left out."], "structure": {"cell": {"a": 5.628, "c": 3.863}, "sites": [["La", "1a", 0, 0, 0], ["Ir", "3g", 0.5, 0, 0.5], ["Ga", "2c", "1/3", "2/3", 0]], "relaxed_in": "r²SCAN", "starting_structure": "a calculated one, made by putting other elements into a structure from the Materials Project or the Crystallography Open Database and relaxing it with the learned potential PET-OMat"}, "values": {"plasma_frequency_eV": 5.44, "rms_fermi_velocity_1e5_m_per_s": 5.75, "resistivity_times_mean_free_path_1e-16_ohm_m2": 11.2, "lowest_plasma_frequency_eV": 3.44, "highest_plasma_frequency_eV": 8.06, "resistivity_times_mean_free_path_along_best_axis_1e-16_ohm_m2": 5.77, "resistivity_times_mean_free_path_along_worst_axis_1e-16_ohm_m2": 21.0}, "ground_state": {"method": "r²SCAN", "program": "dft", "energy_above_hull_meV_per_atom": 0, "magnetic_order": "none"}, "notes_on_the_results": {"notes": ["The plasma frequency is 3.44 eV in the ab plane and 8.06 along c, with a root mean square of 5.44. On their own k-mesh, these sums have 0.61 states per eV and atom at the Fermi level.", "The resistivity times λ is 21.0 × 10⁻¹⁶ Ω m² in the ab plane and 5.77 along c, with a harmonic mean of 11.2."]}, "run_times": {"this_property": ["r²SCAN single point with band energies, 4 runs (6 atoms, 490 k-points): from 8 s (bands at 70 k-points) to 25 s (bands at 320 k-points) on 4 vCPUs (AMD EPYC), summing to 76 s.", "r²SCAN single point with band energies (6 atoms, 490 k-points, bands at 390 k-points): 10 s on 16 vCPUs (AMD EPYC).", "BoltzTraP2, band interpolation and Boltzmann transport, 3 runs (6 atoms, 5 bands): from 7 s (70 irreducible k-points) to 9 s (390 irreducible k-points) on 4 vCPUs (Intel Xeon), summing to 25 s.", "Together these used 9.4 vCPU-minutes."]}}